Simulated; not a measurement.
{"formula": "V(SeO3)2", "space_group": "P2_1/c", "property": "refractive index and optical absorption", "method": {"name": "r²SCAN+U by independent particles, moved to HSE06's gap, without excitons, local fields, phonons or spin–orbit coupling", "program": "dft", "known_error": "We have no test on magnets, and in our tests on 54 other crystals with direct gaps over 1.2 eV, it missed the refractive index measured below the gap by 3% on average."}, "notes": ["HSE06 can hold up moments and open a false gap in a compound that is really a metal, as many with one d electron or a mixed valence are.", "The onsets share the error of HSE06's gap. In our tests on seven magnetic oxides of Ti or V, HSE06's gap was 0.9 to 2.2 eV wider than the measured one.", "The remaining notes are on the crystal's structure and ground state.", "r²SCAN+U can choose the wrong magnetic order, or give one to a crystal that really has none.", "A U can give moments to a compound with one d electron that really has none, as it does the metal SrVO₃, and VO₂, whose ions really pair."], "caution": "Some of these results are doubtful; see the notes after them.", "values": {"refractive_index_at_long_wavelengths": 1.99, "electronic_permittivity": 3.97, "refractive_index_at_589_nm": 2.08, "refractive_index_at_589_nm_by_polarisation": {"nearly perpendicular to the ab plane": 2.01, "along b": 2.03, "at 10° from a": 2.19}, "birefringence_at_long_wavelengths": 0.15, "birefringence_at_589_nm": 0.181, "abbe_number": null, "onset_of_direct_absorption_at_1_per_μm_eV": 2.6, "onset_above_band_gap_eV": 0.26, "onset_of_direct_absorption_at_10_per_μm_eV": 4.03, "direct_absorption_at_589_nm_per_μm": 0, "efficiency_of_an_ideal_solar_cell_0.5_μm_thick_by_direct_absorption_percent": 9.1}, "structure": {"cell": {"a": 5.179, "b": 6.961, "c": 9.036, "beta": 123.98}, "sites": [["V", "2a", 0, 0, 0], ["Se", "4e", 0.3104, 0.1726, 0.7983], ["O", "4e", 0.1982, 0.0943, 0.2426], ["O", "4e", 0.28, 0.1611, 0.9781], ["O", "4e", 0.2939, 0.7049, 0.5868]], "relaxed_in": "r²SCAN+U (U = 1 eV on V)", "starting_structure": "a guess, made by putting other elements into another crystal's structure, and relaxing or resizing it with learned potentials"}, "ground_state": {"method": "r²SCAN+U", "program": "dft", "energy_above_hull_meV_per_atom": 0, "magnetic_order": "ferromagnetic"}, "notes_on_the_results": {"notes": ["Every transition is moved up by 1.41 eV, which makes the least direct gap 2.34 eV, as in HSE06. That is also its band gap, to within 0.02 eV.", "The transition across r²SCAN+U's least direct gap, at Γ, is forbidden or nearly so: its Kane energy 2|p|²/m is under 0.01 eV. The first transition at that point whose mean Kane energy is 1 eV or more lies 2.25 eV higher.", "Some polarisation reaches 1 per μm at 2.55 eV, and at 2.72 eV all of them do, a spread of 0.17 eV. The first polarisation lies at 54° from c and the last at 14° from c, 68° apart.", "Up to 9 eV, the mean ε₂, smoothed by 0.1 eV, has peaks of 0.50 at 3.0 eV, 3.1 at 4.9 eV and 5.0 at 7.5 eV.", "The mean index rises by 0.1125 from 656 to 486 nm, for an Abbe number of 9.6, which doesn't count, since the crystal absorbs at or near those wavelengths.", "Sunlight (AM1.5G) offers 8.4 mA/cm² above the band gap of 2.33 eV, of which a film 500 nm thick on a mirror, with no reflection at its front, absorbs 4.9. With only the radiative loss of a perfect absorber with that gap, a film's efficiency would be 9.1%. That is as uncertain as the absorption near the edge.", "The shift exceeds the gap that it corrects, so the strength of the absorption near the edge is uncertain. Where that absorption is strong, the index is uncertain too, even at long wavelengths. In a magnet one shift for all transitions is crude, and those within an ion's own shell, which colour many such crystals, are missing.", "The remaining notes are on the crystal's structure and ground state.", "The gap depends on the magnetic order: on the k-points of the final runs in r²SCAN+U, an order with opposed spins at +1.0 meV per V has a gap about 0.4 eV wider than the given order's."]}, "run_times": {"this_property": ["HSE06 single point with band energies (18 atoms, 36 k-points, bands at 7 k-points, spin-polarised): 57 s on 16 vCPUs (AMD EPYC).", "r²SCAN+U single point with independent-particle optics (18 atoms, 144 k-points, 149 bands, k·p interpolation between the k-points, spin-polarised): 38 s on 16 vCPUs (AMD EPYC).", "r²SCAN+U single point with independent-particle optics (18 atoms, 144 k-points, 1 k-point for the optics, 34 empty bands, spin-polarised): 53 s on 16 vCPUs (AMD EPYC).", "Together these used 39 vCPU-minutes."]}}